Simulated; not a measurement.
{"formula": "Cu2CdSnTe3S", "space_group": "Cm", "property": "point defect", "of": {"defect": "In on Cd's site"}, "method": {"name": "DD-RSH-CAM supercell at one k-point, with the atoms held where r²SCAN+rVV10 left them after a search in PBEsol, and corrected for its size", "program": "VASP 6.6.1, with our DFT code for the band gap and the permittivities, and pydefect 0.10.1 for the correction", "known_error": "Seventeen donors' levels were 0.19 eV from measured ones on average, but the six deeper than 0.1 eV were 0.4 off and the worst 1.7."}, "notes": ["Those differ slightly, which adds to the error of any difference between the runs, and can by itself fail a check.", "Charges from +1 to −1 were calculated, in a supercell of 48 atoms whose images lie 11.3 Å apart. There, at one mean-value k-point, away from Γ, VASP relaxed eleven defect structures with PBEsol, and then, with r²SCAN+rVV10, the best at each charge that the defect held. A relaxation stops, often at its first step in the second functional, once it is predicted to gain under 4 meV more in the first or 8 meV in the second, and that gain is counted. One that runs out of steps may have up to 50 meV left. The size correction (after Kumagai and Oba) uses a static permittivity of 12.5 to 14.3 by axis, from our DFT code's perturbation theory with r²SCAN. That functional gives this crystal a direct gap of only 0.22 eV, so the permittivity is a rough one, from a coarse k-mesh that avoids the points of high symmetry.", "Only the nearest neighbours are listed, so longer bonds may be left out.", "A shallow level's depth isn't the hybrid's own, since the model takes its mass and permittivity from the study in r²SCAN.", "The remaining notes are on the crystal's structure and ground state.", "The ground state's two gaps alone don't show whether spin–orbit coupling has inverted the bands.", "r²SCAN+rVV10 puts Cu's and Ag's filled d levels too high, so such a compound's gap is typically 0.6 to 1.1 eV too narrow, and can close."], "values": {"host_band_gap_eV": 0.86, "stable_charges": [1, 0], "transition_levels": [{"charges": "+1/0", "above_valence_band_eV": 0.85, "below_conduction_band_eV": 0.02, "kind": "shallow donor"}]}, "structure": {"cell": {"a": 8.544, "b": 8.569, "c": 7.3, "beta": 125.2}, "sites": [["Cu", "4b", 0, 0.2241, 0], ["Cd", "2a", 0.4687, 0, 0.4588], ["Sn", "2a", 0.0053, 0, 0.4693], ["Te", "2a", 0.6062, 0, 0.1873], ["Te", "4b", 0.1336, 0.25, 0.763], ["S", "2a", 0.101, 0, 0.2046]], "relaxed_in": "r²SCAN+rVV10", "starting_structure": "a calculated one from the Open Quantum Materials Database"}, "ground_state": {"method": "r²SCAN+rVV10", "program": "our DFT code", "energy_above_hull_meV_per_atom": 32, "magnetic_order": "none"}, "notes_on_the_results": {"notes": ["VASP then ran DD-RSH-CAM on two of the defect's structures and on the perfect cell, with the atoms held. Those are the states that were stable in r²SCAN or might become so, and the hybrid hasn't tested any other charge. The valence-band top is the perfect cell's highest level, moved by r²SCAN's step from its k-point to the true top, and the gap of 0.9 eV is DD-RSH-CAM's by our DFT code. These values leave out spin–orbit coupling, which narrows the ground state's gap by 0.08 eV. DD-RSH-CAM's share of exact exchange falls from 100% at short range to 8% at long range, which is the inverse of the crystal's electronic permittivity, and is half way between at 0.4 Å. In our tests DD-RSH-CAM gives Cu₂O its measured gap, but makes those of CuCl, CuBr and CuI 0.5 to 0.8 eV too wide.", "As the Fermi level rises through the gap, the defect's charge goes from +1 to 0. (+1/0) is shallow: no deeper state of its electron was found, and a hydrogen-like model with a calculated band mass of 0.23 free-electron masses binds it by roughly 0.017 eV. No negative state was found to be stable in the gap.", "Counting from the valence-band top, the study from r²SCAN+rVV10's energies, in HSE06's gap of 0.7 eV, has (+1/0) shallow, about 0.017 eV from the conduction-band bottom by a hydrogen-like model.", "At a charge of +1, it has 1 S at 2.56 Å and 3 Te at 2.79 to 2.82 Å, where Cd had 1 S at 2.57 Å and 3 Te at 2.82 Å.", "At a charge of −1 the extra electrons spread widely from each of the search's usual starting structures that settled in PBEsol, whose conduction band lies too low. So four distorted starting structures were relaxed again at a k-point where that band lies 0.25 eV higher. The lowest structure that kept those electrons localised was relaxed in r²SCAN+rVV10 at the usual k-point, and kept them there too."]}, "run_times": {"this_property": ["Our DFT code, r²SCAN DFPT permittivity and Born charges with their ground state (8 atoms, 180 k-points, 1,210-point k-mesh for the density and further k-points of its own for the field's response): 5.3 min on 16 vCPUs (AMD EPYC).", "Our DFT code, RPA@r²SCAN dielectric matrix at one q-point with its ground state (8 atoms, 4 k-points, 911 empty bands, 150 eV screening cutoff): 40 s on 16 vCPUs (AMD EPYC).", "Our DFT code, DD-RSH-CAM single point, 2 runs (8 atoms, 75 k-points): 2.2 to 2.6 min each on 16 vCPUs (AMD EPYC).", "Our DFT code, DD-RSH-CAM's screened stand-in single point with band energies, 2 runs (8 atoms, 75 k-points): 3.1 min (bands at 3 k-points) and 4.0 min (bands at 5 k-points) on 16 vCPUs (AMD EPYC).", "Our DFT code, r²SCAN single point, 2 runs (8 atoms): 8 s (45 k-points) and 16 s (180 k-points) on 4 vCPUs (AMD EPYC).", "Our DFT code, r²SCAN single point with band energies (8 atoms, 5×5×5 k-mesh, bands at 172 k-points): 20 s on 16 vCPUs (AMD EPYC).", "Our DFT code, r²SCAN single point with band energies, 2 runs (8 atoms, 5×5×5 k-mesh): 13 s (bands at 10 k-points) and 15 s (bands at 15 k-points) on 4 vCPUs (AMD EPYC).", "Our DFT code, HSE06 single point with band energies, 2 runs (8 atoms, 75 k-points): 96 s (bands at 5 k-points) and 2.2 min (bands at 3 k-points) on 16 vCPUs.", "Our DFT code, HSE06 single point (8 atoms, 75 k-points): 1.9 min on 16 vCPUs (Intel Xeon).", "Our DFT code, r²SCAN single point with band energies (8 atoms, 100 k-points, bands at 4 k-points): 23 s on 4 vCPUs (Intel Xeon 6975P-C).", "Our DFT code, r²SCAN DFPT permittivity and Born charges with their ground state (8 atoms, 45 k-points): 7.6 min on 4 vCPUs (AMD EPYC 9R45).", "Our DFT code, r²SCAN DFPT Γ-point phonons with their ground state (8 atoms, 45 k-points): 41 min on 4 vCPUs (Intel Xeon 6975P-C).", "pydefect, finite-size charge corrections, 12 runs: 2 to 3 s each on 4 vCPUs (AMD EPYC), summing to 26 s.", "Its runs, timed or not, include those on the perfect crystal, and the semilocal search for the defect's structures."]}}